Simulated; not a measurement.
{"material": "amorphous SiO₂/largely crystalline HfO₂ with an oxide layer of 50% Gd and 50% Sc, at 3.6×10¹⁴ cations/cm²", "family": "thinner and thicker dipole layers between amorphous silica and largely crystalline hafnia", "design": {"dopant": "Gd", "codopant": "Sc", "share": 50, "cations": 4}, "added_cations_1e14_per_cm2": {"Gd": 1.81, "Sc": 1.81}, "method": "Learned potentials made this structure. NEP89 quenched the two films, and PET-MAD relaxed them, and then, with every mass set to 25 u, melted the middle of the stack at 5000 K, held it at 3200 K for 4.5 ps, cooled it to 1400 K in 9 ps and then to 100 K, and relaxed it. r²SCAN in VASP at 420 eV (PAW, Γ point, dipole correction) then relaxed it for up to 12 steps, towards 0.12 eV/Å. Atoms tagged 0 stayed where the potentials put them, and those tagged 2 moved as one body. A threshold shift is the vacuum step of a blank, which is the same stack with a layer of HfO₂, less this stack's. The learned potential is poor for open 4f shells, so it melted Y in place of Gd, and only the DFT relaxation tells the two apart. There Gd is trivalent, with its 4f electrons held in the core, so their levels are left out of the gap. Our DFT code has no PAW file of Eu, Gd or Yb with 4f in the core, so VASP calculated these cells. The undoped ones are our DFT code's. The blank's layer has as many cations as this one. What HSE06 adds to the blank is taken from a blank with eight. No cell was tested for whether bonds still join the silica to the hafnia.", "check_against_measurements": "At this dose the method failed its check. With La, Al and Y, mean shifts from the blank were 0.165 V off, where predicting no shift gives 0.166, though the three came out in the measured order. From the stack with no layer, which wasn't the check's zero, they were 0.05 V off. The measured values were interpolated or scaled from other doses, and the other elements and quantities are unchecked at this one. Measured with Gd alone, in other stacks: about −0.35 V from a cap of unknown dose, though +0.11 V without the gate's silicon overlayer (Caraveo-Frescas et al., Applied Physics Letters, 2012). Measured with Sc alone, in other stacks: −0.05 V for a whole film of its oxide, with fixed charge taken out (Adachi et al., ECS Transactions 11(4), 157, 2007).", "limits": "There is no silicon channel, gate metal or fixed charge, and the layer was put at the interface by hand. The potentials have no explicit long-range electrostatics. PET-MAD's energies favour large dipoles more than r²SCAN's do, so it probably exaggerates differences between layers. The slab's free faces can set its gap. The melt's height is fixed by an assumed volume for each oxide, which the added thickness mostly repeats.", "note": "This is one small glass. Its step scatters from glass to glass by 0.6 to 1.2 V, depending on the layer, so only the mean of many is a prediction. A state's shares are of its weight inside VASP's PAW spheres, and another division would give other shares.", "zero_of_the_shifts": "The blank only adds HfO₂ to HfO₂, which should shift nothing, yet its vacuum step lies 0.21 ± 0.05 V from that of the stack with no layer, for an unknown cause. So the zero of these shifts is unsure by about that much, and those from the blank were mostly more negative than the measured ones. This layer's mean shift is negative from the blank and positive from the stack with no layer, so the calculation doesn't show which way it moves a threshold.", "threshold_shift_of_all_cells_V": {"mean": -0.132, "standard_error": 0.083, "cells": 128, "mean_from_the_stack_with_no_layer": 0.081}, "r2SCAN": {"vacuum_step_hafnia_less_silica_eV": -2.023, "slab_gap_eV": 3.65, "highest_filled_state_shares": {"O": 0.92, "Si": 0.0, "Hf": 0.01, "Gd": 0.07, "Sc": 0.0}, "lowest_empty_state_shares": {"O": 0.15, "Si": 0.0, "Hf": 0.85, "Gd": 0.0, "Sc": 0.0}, "threshold_shift_V": -0.293, "largest_force_left_eV_per_angstrom": 0.273, "dopants": {"Gd": {"effective_coordination_number": 4.43, "oxygen_bond_angstrom": 2.247, "share_of_its_oxygens_on_Si": 0.7, "share_of_its_oxygens_on_Hf": 0.3}, "Sc": {"effective_coordination_number": 4.77, "oxygen_bond_angstrom": 2.063, "share_of_its_oxygens_on_Si": 0.7, "share_of_its_oxygens_on_Hf": 0.4}}, "Si_O_Si_bridges": 43, "oxygens_on_one_Si": 10, "O_O_bonds": 0}, "structure_from_the_learned_potentials": {"cell_angstrom": [10.5, 10.5, 28.0], "elements": "O O Si O Si O O O O O Si Si O O O O O O O Si O O Si O O O O O Si O O O O Si O Si O Si O O Si O O O Si O O O Si O Si Si Si Si Si O O O O O O O O O Si Si Si Si O Si O Si Hf O O O Hf Hf O O O O O O Hf Hf O O O O O O O O O O O O O O O Hf Hf O O Hf Hf O O Hf Hf O O O Hf O O Hf Hf Hf O Hf O O O O O Hf O O Hf Hf O Hf O O O O Hf Hf O O Hf Hf O O Gd O O Gd Sc O Sc O", "tags": "0001001101111000001110110011010100000101011001001011111111001111100000001122122121212221211112212222221121111222212211221121211222112111121211121111111111", "positions_angstrom": [[3.497, 2.172, 6.339], [4.709, 10.22, 8.666], [0.591, 2.062, 8.701], [7.338, 2.514, 9.346], [2.102, 1.363, 6.349], [1.678, 7.81, 5.241], [0.688, 2.184, 10.289], [4.442, 1.862, 13.439], [9.574, 1.588, 8.357], [8.524, 0.542, 10.6], [6.754, 3.927, 9.81], [8.614, 5.684, 11.563], [5.442, 3.904, 10.783], [1.025, 2.388, 5.683], [9.637, 4.157, 6.432], [4.038, 8.484, 5.893], [7.383, 0.137, 8.308], [5.687, 0.768, 6.499], [1.353, 4.86, 14.223], [4.054, 4.489, 11.42], [9.595, 6.527, 10.6], [10.448, 8.305, 8.974], [4.474, 0.991, 9.683], [7.952, 4.492, 10.741], [1.365, 6.654, 7.621], [8.922, 6.267, 8.052], [7.74, 7.971, 9.588], [2.424, 7.906, 9.872], [2.509, 8.99, 5.999], [5.22, 7.785, 10.643], [2.26, 10.498, 5.474], [2.949, 1.07, 10.226], [4.19, 7.248, 8.27], [8.236, 1.189, 9.176], [9.948, 6.637, 5.706], [6.011, 10.142, 7.64], [7.526, 5.428, 6.012], [3.892, 7.185, 9.844], [5.747, 3.474, 6.414], [3.349, 7.494, 17.84], [4.978, 2.168, 6.953], [7.148, 9.142, 11.883], [9.594, 5.195, 12.739], [4.911, 2.234, 8.596], [9.001, 5.64, 6.56], [7.304, 6.677, 11.954], [5.216, 6.1, 6.374], [1.629, 1.094, 7.897], [2.014, 1.984, 11.186], [0.963, 3.523, 8.06], [0.367, 8.142, 15.286], [9.202, 7.302, 9.246], [0.372, 5.957, 13.448], [5.376, 0.743, 12.767], [6.822, 7.905, 10.912], [4.039, 4.934, 12.978], [3.668, 5.707, 10.424], [2.839, 3.383, 11.42], [6.573, 4.87, 8.466], [2.074, 9.091, 7.552], [5.157, 9.804, 13.497], [5.278, 0.785, 11.062], [7.004, 1.045, 12.823], [1.553, 6.797, 12.713], [8.033, 0.057, 12.06], [6.244, 4.941, 6.859], [4.938, 7.596, 6.901], [1.471, 7.997, 8.547], [6.199, 8.6, 7.174], [1.042, 6.544, 6.022], [1.518, 5.007, 5.739], [0.704, 3.779, 6.458], [10.008, 9.313, 18.565], [4.739, 2.55, 18.985], [6.482, 6.557, 20.944], [9.982, 4.034, 20.754], [6.528, 3.839, 18.535], [8.232, 5.442, 21.236], [8.228, 9.321, 22.69], [8.241, 0.023, 19.08], [6.482, 4.033, 20.752], [8.172, 5.182, 19.114], [2.982, 6.557, 20.946], [9.319, 10.216, 12.89], [4.731, 5.443, 21.236], [1.23, 0.194, 21.222], [8.235, 6.882, 22.756], [6.337, 2.433, 17.012], [9.981, 1.314, 20.936], [10.061, 7.084, 14.342], [6.589, 5.172, 16.998], [1.777, 7.317, 15.59], [7.578, 7.553, 15.611], [4.729, 9.322, 22.694], [4.732, 6.882, 22.759], [1.341, 5.196, 19.105], [6.479, 9.285, 20.74], [4.73, 4.068, 22.705], [9.982, 6.56, 20.934], [4.73, 1.626, 22.751], [9.982, 9.288, 20.738], [6.482, 8.032, 22.326], [4.768, 6.271, 17.028], [4.758, 10.22, 19.058], [2.982, 9.283, 20.74], [8.136, 6.625, 17.197], [9.976, 4.073, 18.65], [8.814, 1.506, 15.192], [3.269, 2.458, 16.917], [1.231, 5.442, 21.235], [9.982, 8.03, 22.321], [1.232, 4.068, 22.707], [1.231, 1.626, 22.753], [10.173, 8.017, 16.796], [2.982, 8.031, 22.327], [2.981, 1.309, 20.934], [9.995, 5.478, 17.208], [4.784, 1.217, 17.491], [9.982, 2.776, 22.334], [6.481, 2.775, 22.332], [4.749, 5.095, 18.937], [1.426, 1.223, 17.072], [8.23, 4.068, 22.708], [8.502, 2.796, 18.222], [2.98, 4.033, 20.751], [6.046, 7.537, 17.886], [3.047, 10.436, 17.102], [4.73, 0.193, 21.22], [1.227, 6.881, 22.756], [6.481, 1.31, 20.938], [8.119, 1.248, 16.919], [3.038, 3.799, 18.525], [8.231, 1.626, 22.754], [2.867, 9.195, 18.684], [1.281, 0.021, 19.085], [2.94, 5.138, 16.972], [1.129, 8.015, 18.842], [1.23, 9.321, 22.693], [1.374, 6.544, 17.479], [8.231, 0.196, 21.221], [6.476, 10.405, 17.022], [8.393, 8.031, 18.634], [6.661, 9.219, 18.655], [2.981, 2.775, 22.33], [10.033, 0.355, 17.247], [0.631, 9.65, 14.917], [2.678, 2.925, 14.006], [1.515, 1.575, 12.658], [1.093, 2.796, 18.309], [6.256, 8.058, 14.061], [2.917, 6.301, 14.037], [1.201, 1.918, 15.285], [10.387, 0.795, 14.109], [4.674, 6.864, 15.086]]}, "structure_after_r2SCAN": {"cell_angstrom": [10.5, 10.5, 28.0], "elements": "O O Si O Si O O O O O Si Si O O O O O O O Si O O Si O O O O O Si O O O O Si O Si O Si O O Si O O O Si O O O Si O Si Si Si Si Si O O O O O O O O O Si Si Si Si O Si O Si Hf O O O Hf Hf O O O O O O Hf Hf O O O O O O O O O O O O O O O Hf Hf O O Hf Hf O O Hf Hf O O O Hf O O Hf Hf Hf O Hf O O O O O Hf O O Hf Hf O Hf O O O O Hf Hf O O Hf Hf O O Gd O O Gd Sc O Sc O", "tags": "0001001101111000001110110011010100000101011001001011111111001111100000001122122121212221211112212222221121111222212211221121211222112111121211121111111111", "positions_angstrom": [[3.497, 2.172, 6.339], [4.709, 10.22, 8.666], [0.591, 2.062, 8.701], [7.365, 2.521, 9.392], [2.102, 1.363, 6.349], [1.678, 7.81, 5.241], [0.747, 2.22, 10.287], [4.673, 1.988, 13.366], [9.574, 1.588, 8.357], [8.671, 0.527, 10.558], [6.821, 3.96, 9.821], [8.708, 5.722, 11.583], [5.515, 3.917, 10.781], [1.025, 2.388, 5.683], [9.637, 4.157, 6.432], [4.038, 8.484, 5.893], [7.383, 0.137, 8.308], [5.687, 0.768, 6.499], [1.559, 4.972, 14.232], [4.154, 4.537, 11.403], [9.656, 6.543, 10.577], [10.448, 8.305, 8.974], [4.518, 1.002, 9.678], [8.015, 4.537, 10.766], [1.365, 6.654, 7.621], [8.922, 6.267, 8.052], [7.76, 7.971, 9.562], [2.443, 7.928, 9.866], [2.509, 8.99, 5.999], [5.272, 7.857, 10.638], [2.26, 10.498, 5.474], [3.015, 1.096, 10.262], [4.19, 7.248, 8.27], [8.236, 1.189, 9.176], [9.948, 6.637, 5.706], [6.011, 10.142, 7.64], [7.526, 5.428, 6.012], [3.928, 7.244, 9.849], [5.747, 3.474, 6.414], [3.807, 7.77, 17.669], [4.978, 2.168, 6.953], [7.287, 9.203, 11.832], [9.749, 5.303, 12.745], [4.911, 2.234, 8.596], [9.001, 5.64, 6.56], [7.407, 6.745, 11.969], [5.216, 6.1, 6.374], [1.629, 1.094, 7.897], [2.088, 2.059, 11.165], [0.963, 3.523, 8.06], [0.697, 8.288, 15.164], [9.216, 7.303, 9.23], [0.582, 6.029, 13.418], [5.554, 0.832, 12.705], [6.879, 7.949, 10.903], [4.208, 4.961, 12.966], [3.762, 5.768, 10.444], [2.923, 3.455, 11.394], [6.573, 4.87, 8.466], [2.074, 9.091, 7.552], [5.336, 9.921, 13.483], [5.389, 0.802, 11.018], [7.176, 1.139, 12.732], [1.772, 6.837, 12.652], [8.204, 0.104, 12.036], [6.244, 4.941, 6.859], [4.938, 7.596, 6.901], [1.471, 7.997, 8.547], [6.199, 8.6, 7.174], [1.042, 6.544, 6.022], [1.518, 5.007, 5.739], [0.704, 3.779, 6.458], [10.491, 9.567, 18.433], [5.22, 2.829, 18.837], [7.018, 6.833, 20.796], [10.518, 4.31, 20.606], [7.046, 4.116, 18.395], [8.767, 5.718, 21.088], [8.763, 9.597, 22.542], [8.744, 0.305, 18.947], [7.018, 4.309, 20.604], [8.691, 5.467, 18.988], [3.517, 6.832, 20.797], [9.44, 10.257, 12.938], [5.267, 5.719, 21.088], [1.766, 0.47, 21.074], [8.77, 7.158, 22.608], [6.831, 2.708, 16.916], [10.516, 1.59, 20.788], [10.33, 7.186, 14.33], [7.092, 5.456, 16.9], [2.125, 7.486, 15.465], [7.946, 7.877, 15.657], [5.265, 9.598, 22.546], [5.267, 7.157, 22.611], [1.863, 5.48, 18.986], [7.014, 9.561, 20.592], [5.265, 4.344, 22.557], [10.517, 6.835, 20.786], [5.265, 1.902, 22.602], [10.517, 9.564, 20.59], [7.018, 8.308, 22.178], [5.26, 6.535, 16.939], [5.265, 10.52, 18.928], [3.517, 9.559, 20.592], [8.657, 6.891, 17.132], [10.489, 4.347, 18.525], [9.152, 1.73, 15.073], [3.72, 2.723, 16.781], [1.766, 5.718, 21.087], [10.517, 8.306, 22.173], [1.768, 4.344, 22.559], [1.766, 1.902, 22.604], [10.582, 8.257, 16.71], [3.517, 8.307, 22.179], [3.516, 1.585, 20.786], [10.514, 5.749, 17.116], [5.275, 1.5, 17.356], [10.517, 3.051, 22.186], [7.016, 3.051, 22.184], [5.249, 5.358, 18.803], [1.907, 1.482, 17.043], [8.766, 4.344, 22.56], [9.02, 3.103, 18.061], [3.515, 4.308, 20.603], [6.452, 7.808, 17.886], [3.541, 10.708, 16.991], [5.265, 0.469, 21.072], [1.762, 7.157, 22.608], [7.016, 1.585, 20.79], [8.587, 1.507, 16.829], [3.537, 4.069, 18.396], [8.766, 1.902, 22.606], [3.384, 9.465, 18.545], [1.799, 0.292, 18.951], [3.432, 5.402, 16.857], [1.634, 8.317, 18.691], [1.765, 9.597, 22.544], [1.883, 6.813, 17.383], [8.766, 0.472, 21.073], [6.952, 10.684, 16.908], [8.867, 8.316, 18.543], [7.149, 9.492, 18.52], [3.517, 3.051, 22.182], [10.518, 0.594, 17.13], [1.003, 9.752, 14.707], [2.923, 3.049, 13.988], [1.648, 1.677, 12.657], [1.6, 3.085, 18.231], [6.62, 8.266, 14.038], [3.181, 6.407, 13.988], [1.486, 2.029, 15.269], [10.669, 0.898, 14.023], [5.038, 7.002, 14.986]]}, "run_times": ["melt and quench of 2 cells with the learned potential PET-MAD, 64 runs (154 atoms): 2,725 to 5,747 s each on 4 vCPUs (AMD EPYC, Intel Xeon).", "r²SCAN relaxation in VASP, 128 runs (154 atoms): 889 to 4,118 s each on 16 vCPUs (AMD EPYC, Intel Xeon).", "HSE06 single point in VASP, 4 runs (154 atoms): 1,072 to 1,148 s each on 16 vCPUs (AMD EPYC, Intel Xeon)."]}